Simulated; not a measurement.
{"formula": "C9H9CuIN3", "space_group": "P-1", "property": "relaxed structure and formation energy", "method": {"name": "r²SCAN+rVV10", "program": "dft", "known_error": "On molecular and organic crystals with hydrogen in our tests, none with a Hubbard U, it put 14 formation energies 0.1 eV per atom below their measured enthalpies, and made volumes 5% too small, on average. Its competing phases and elements may have used any of our builds. Put on one zero, their energies agreed within 0.13 meV per atom in nine of ten, but about one magnetic run in fifty ended in another state."}, "notes": ["The values with spin–orbit coupling rest on a further run, with no atom moved. All the others leave it out.", "The hull is built from a list of measured and predicted phases of these elements, in the same method. Most of those were relaxed by a learned potential and then loosely by DFT, which in a few left the potential's cell as it was.", "In our tests the cohesive energies of 22 transition metals missed by 0.4 eV per atom on average, and a compound carries its elements' errors in proportion.", "The formation energy leaves out zero-point energy, which matters with so much hydrogen.", "The cohesive energy is relative to free atoms, and not to free molecules.", "An organic compound can lie far above the hull and still keep, since its bonds change only over high barriers.", "The groups are judged by their atoms' distances, and leave out bonds to metals.", "A label such as C1 counts that element's sites, in the structure's order.", "The formation energy is relative to fcc Cu, graphite, N₂ molecules, H₂ molecules and solid I₂.", "Our list of phases has no other structure of this formula, so none was compared.", "r²SCAN binds monovalent Cu in halides too weakly against divalent Cu and the metal, by 0.3 to 0.5 eV for each Cu atom in our tests against measurement. So it makes the real CuCl, CuBr and CuI unstable, and halides with less Cu too stable.", "r²SCAN+rVV10 puts Cu's and Ag's filled d levels too high, so such a compound's gap is typically 0.6 to 1.1 eV too narrow, and can close."], "structure": {"cell": {"a": 7.408, "b": 8.694, "c": 9.418, "alpha": 111.19, "beta": 109.71, "gamma": 99.64}, "sites": [["Cu", "2i", 0.0748, 0.0171, 0.1467], ["C", "2i", 0.1282, 0.3499, 0.4669], ["C", "2i", 0.1965, 0.3961, 0.6399], ["C", "2i", 0.2046, 0.6647, 0.05], ["C", "2i", 0.2381, 0.2534, 0.6561], ["C", "2i", 0.2328, 0.9716, 0.449], ["C", "2i", 0.2354, 0.7419, 0.2292], ["C", "2i", 0.3067, 0.9071, 0.5638], ["C", "2i", 0.3072, 0.6666, 0.335], ["C", "2i", 0.3437, 0.7507, 0.5034], ["N", "2i", 0.1279, 0.1904, 0.3818], ["N", "2i", 0.1954, 0.1318, 0.4987], ["N", "2i", 0.1969, 0.8929, 0.2865], ["H", "2i", 0.0516, 0.6496, 0.9661], ["H", "2i", 0.0795, 0.424, 0.3998], ["H", "2i", 0.2164, 0.5174, 0.7402], ["H", "2i", 0.2293, 0.5386, 0.0133], ["H", "2i", 0.2923, 0.2297, 0.7654], ["H", "2i", 0.3104, 0.7539, 0.0337], ["H", "2i", 0.3344, 0.9746, 0.6949], ["H", "2i", 0.3369, 0.5448, 0.2853], ["H", "2i", 0.4042, 0.697, 0.5896], ["I", "2i", 0.3061, 0.1628, 0.0461]], "relaxed_in": "r²SCAN+rVV10", "before_relaxation": {"source": "a measured one from the Crystallography Open Database", "space_group": "P-1", "cell": {"a": 7.544, "b": 8.747, "c": 9.531, "alpha": 111.3, "beta": 109.91, "gamma": 99.25}, "sites": [["Cu", "2i", 0.0773, 0.0178, 0.1495], ["C", "2i", 0.1304, 0.3469, 0.4729], ["C", "2i", 0.1944, 0.39, 0.6435], ["C", "2i", 0.2112, 0.6662, 0.0576], ["C", "2i", 0.2358, 0.248, 0.6573], ["C", "2i", 0.2366, 0.9704, 0.4521], ["C", "2i", 0.2411, 0.7414, 0.2357], ["C", "2i", 0.3088, 0.9049, 0.565], ["C", "2i", 0.3149, 0.669, 0.3405], ["C", "2i", 0.347, 0.7511, 0.5056], ["N", "2i", 0.1319, 0.1903, 0.3875], ["N", "2i", 0.1963, 0.1297, 0.5018], ["N", "2i", 0.2012, 0.8924, 0.2909], ["H", "2i", 0.0765, 0.655, 0.9851], ["H", "2i", 0.0912, 0.4212, 0.4252], ["H", "2i", 0.2062, 0.4947, 0.7301], ["H", "2i", 0.2282, 0.5516, 0.0252], ["H", "2i", 0.2832, 0.2348, 0.7568], ["H", "2i", 0.3093, 0.7429, 0.0459], ["H", "2i", 0.3308, 0.9637, 0.6782], ["H", "2i", 0.3434, 0.5639, 0.2998], ["H", "2i", 0.3957, 0.7013, 0.5782], ["I", "2i", 0.299, 0.1591, 0.0438]]}}, "values": {"formation_energy_eV_per_atom": -0.024, "energy_above_hull_meV_per_atom": 214, "cohesive_energy_eV_per_atom": 4.82, "band_gap_eV": 1.47, "gap_is_direct": true, "least_direct_gap_eV": 1.47, "density_g_per_cm3": 2.31, "volume_Å3_per_atom": 10.93, "magnetic_order": "none", "formation_energy_with_spin_orbit_eV_per_atom": -0.023, "band_gap_with_spin_orbit_eV": 1.46, "least_direct_gap_with_spin_orbit_eV": 1.46, "covalent_groups_of_non_metals_per_formula_unit": {"C9H9N3": 1}, "dimensions_of_bonding": 0, "is_polar": false, "nearest_neighbours_Å": {"C–H": 1.08, "C–N": 1.33, "N–N": 1.36, "Cu–N": 2.03, "Cu–I": 2.58}, "neighbours": {"Cu": "2 N at 2.03 and 2.07 Å (79° apart), 1 Cu at 2.49 Å and 2 I at 2.58 and 2.59 Å [CuN₂I₂, with angles of 79 to 123°]", "C1 and C4": "1 H at 1.08 Å, 1 N at 1.33 to 1.36 Å and 1 C at 1.37 to 1.41 Å (N–C–C 107 to 111°)", "C2, C7, C8 and C9": "1 H at 1.08 Å and 2 C at 1.37 to 1.41 Å (C–C–C 105 to 120°)", "C3": "3 H (2 at 1.09 and 1 at 1.10 Å) and 1 C at 1.49 Å", "C5": "2 N at 1.34 and 1.41 Å and 1 C at 1.39 Å", "C6": "1 N at 1.35 Å and 2 C at 1.39 and 1.49 Å", "N1": "1 C at 1.33 Å, 1 N at 1.36 Å (C–N–N 105°) and 1 Cu at 2.03 Å", "N2": "1 N at 1.36 Å and 2 C at 1.36 and 1.41 Å", "N3": "2 C at 1.34 and 1.35 Å (119° apart) and 1 Cu at 2.07 Å", "H1, H2, H3, H4, H5, H6, H7, H8 and H9": "1 C at 1.08 to 1.10 Å", "I": "2 Cu at 2.58 and 2.59 Å (57° apart)"}, "shortest_distances_of_other_pairs_Å": {"Cu–C": 2.89}, "lowest_mixture_of_other_formulas": [{"formula": "C", "share_of_atoms": 0.38}, {"formula": "NH3", "space_group": "P2_13", "share_of_atoms": 0.261, "formation_energy_eV_per_atom": -0.365, "structure_is_from": "the Materials Project"}, {"formula": "NH4I", "space_group": "P4/nmm", "share_of_atoms": 0.261, "formation_energy_eV_per_atom": -0.499, "structure_is_from": "the Materials Project"}, {"formula": "C3H6N6", "space_group": "P2_1/c", "share_of_atoms": 0.054, "formation_energy_eV_per_atom": -0.23}, {"formula": "Cu", "share_of_atoms": 0.043}], "energy_above_that_mixture_meV_per_atom": 214}, "measured": ["Measured at 100 K: a = 7.544 Å, b = 8.747 Å, c = 9.531 Å, α = 111.30°, β = 109.91° and γ = 99.25° (Yang et al., Dalton transactions, 2019; COD 7700265). The relaxed volume is 3.5% smaller. In the measured cell, the relaxed fractional coordinates put every atom but H within 0.08 Å of its measured place, and every H within 0.24 Å. A measured place of H is often rough, above all where it was found with X-rays, which hardly see H and put it too near the atom that it is bonded to.", "Measured: volume 11.33 Å³/atom (100 K, diffraction)."], "notes_on_the_results": {"notes": ["DFT reaches this structure both by itself and after a learned potential has taken the relaxation's first steps. No distortion of lower symmetry was looked for, except any that an order of spins or orbitals brings, so the crystal may be unstable against one.", "Through its 2 N and 2 I, Cu shares an edge with 1 Cu. That count leaves out C.", "The strongest bonds, judged by their lengths, form separate Cu₂C₁₈N₆H₁₈I₂ groups, and the shortest contact between those is H–H at 2.39 Å. Between atoms other than H it is C–C at 3.29 Å.", "No moments survive from a start with parallel spins.", "The band gap is direct, at a point near k = (0.24, 0.14, −0.31). The valence bands are as high at the zone-boundary point k = (0.5, 0, −0.5), to within 0.01 eV. Here k is in the reciprocal axes of the conventional cell."]}, "run_times": {"relaxation_and_ground_state": ["The learned potential PET-MAD, first guess at the structure, which DFT may not use (46 atoms): 21 s on 4 vCPUs (Intel Xeon).", "r²SCAN+rVV10 single point, 3 runs (46 atoms): from 7 s (18 k-points) to 22 s (3×3×3 k-mesh, spin-polarised) on 16 vCPUs (Intel Xeon), summing to 49 s.", "r²SCAN+rVV10 relaxation, 5 runs (46 atoms): from 12 s (3×3×3 k-mesh, 2 steps) to 59 s (3×3×3 k-mesh, 13 steps) on 16 vCPUs, summing to 2.4 min.", "r²SCAN+rVV10 single point with band energies, 3 runs (46 atoms, 3×3×3 k-mesh): from 14 s (bands at 30 k-points) to 40 s (bands at 94 k-points) on 16 vCPUs (Intel Xeon), summing to 75 s.", "r²SCAN+rVV10+SOC single point with band energies (46 atoms, 18 k-points, bands at 15 k-points): 28 s on 16 vCPUs (Intel Xeon).", "Together these used 80 vCPU-minutes."]}}